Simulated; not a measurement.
{"formula": "Y3Co7Si2", "space_group": "R-3m", "property": "plasma frequency and Fermi velocity", "method": {"name": "r²SCAN", "program": "The DFT code and BoltzTraP2 26.3.1", "known_error": "In our tests on 28 metals, its plasma frequencies missed the measured ones by 13% in the median and were mostly too high, most of all in the magnets Fe and FeSn, at 1.7 and 2.6 times the measured."}, "notes": ["BoltzTraP2 interpolated the bands from 3886 irreducible k-points. The sums over the Fermi surface are at 300 K, without spin–orbit coupling. The plasma frequency is Drude's, unscreened. All electrons are taken to have one mean free path λ, which isn't calculated. Correlations that make electrons heavier are left out.", "These are the figures of the magnetic order that is given, and can change much with that order.", "The remaining notes are on the crystal's structure and ground state.", "r²SCAN puts the magnetic metals Cr, Fe and Co too low in energy beside many of their compounds, so one that has been made can seem unstable, most of all where that element is among its competing phases.", "r²SCAN can give a metal moments that are too large, or that the real one lacks, and can choose the wrong order."], "values": {"plasma_frequency_eV": 2.06, "rms_fermi_velocity_1e5_m_per_s": 1.93, "resistivity_times_mean_free_path_1e-16_ohm_m2": 24.9, "lowest_plasma_frequency_eV": 1.68, "highest_plasma_frequency_eV": 2.66, "resistivity_times_mean_free_path_along_best_axis_1e-16_ohm_m2": 17.4, "resistivity_times_mean_free_path_along_worst_axis_1e-16_ohm_m2": 31.7}, "structure": {"cell": {"a": 5.136, "c": 22.945}, "sites": [["Y", "3a", 0, 0, 0], ["Y", "6c", 0, 0, 0.1411], ["Co", "3b", 0, 0, 0.5], ["Co", "18h", 0.1637, 0.8363, 0.4124], ["Si", "6c", 0, 0, 0.3306]], "relaxed_in": "r²SCAN", "starting_structure": "a calculated one from the Alexandria database"}, "ground_state": {"method": "r²SCAN", "program": "dft", "energy_above_hull_meV_per_atom": 88, "magnetic_order": "antiferromagnetic"}, "notes_on_the_results": {"notes": ["The plasma frequency is 1.68 eV in the ab plane and 2.66 along c, with a root mean square of 2.06. On their own k-mesh, these sums have 0.64 states per eV and atom at the Fermi level.", "The resistivity times λ is 31.7 × 10⁻¹⁶ Ω m² in the ab plane and 17.4 along c, with a harmonic mean of 24.9."]}, "run_times": {"this_property": ["r²SCAN single point with band energies, 35 runs (24 atoms, 392 k-points, spin-polarised): from 60 s (bands at 30 k-points) to 3.0 min (bands at 242 k-points) on 16 vCPUs, summing to 67 min.", "BoltzTraP2, band interpolation and Boltzmann transport, 5 runs (24 atoms, 30 bands): from 4 s (30 irreducible k-points) to 15 s (1,210 irreducible k-points) on 4 vCPUs (AMD EPYC), summing to 35 s.", "BoltzTraP2, band interpolation and Boltzmann transport (24 atoms, 30 bands, 3,886 irreducible k-points): 1.9 min on 32 vCPUs (AMD EPYC).", "Together these used 19 vCPU-hours."]}}